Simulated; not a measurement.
{"formula": "Sc5IrCu4", "space_group": "P4/mmm", "property": "optical response and colour of a metal", "method": {"name": "r²SCAN", "program": "dft", "known_error": "In our tests on 21 metals, its reflectance near 633 nm missed the measured one by 4 percentage points in the median, but by 19 to 28 in copper, TiN and AuAl₂, and in an earlier test by 38 in VN."}, "notes": ["The spectrum is that of independent particles, without local fields or spin–orbit coupling. The free electrons' damping isn't calculated, but taken as 0.1 eV. The transitions between bands are smeared by 0.1 eV, and their lifetimes, which would smooth peaks and dips, are left out.", "A reflectance is a flat surface's at normal incidence, and the colour is that of its mirror reflection in daylight. They and ε are means over polarisations. The film is free-standing and has that mean ε, and the sunlight is AM1.5G. The sphere is far smaller than the wavelength, and a value for a range is a mean over photon energy. The dip is the lowest clear local minimum from 390 to 750 nm, and its place is only rough.", "r²SCAN puts the filled d bands of Cu too high, so any transitions from them begin too low, in a true metal by some tenths of an eV.", "The lowest plasmon is taken as the first energy at which ε₁ rises through zero with an ε₂ under 2, or under 5 if that zero is sharp. The strongest peak of energy loss can lie far higher. Over 8 eV ε₁ often grazes zero, so the plasmon can be many eV wide, and another zero could have counted. Its energy hasn't been tested against measurement."], "values": {"unscreened_plasma_energy_of_free_electrons_eV": 4.72, "least_unscreened_plasma_energy_over_polarisations_eV": 4.3, "polarisation_of_plasmon_and_onset": "across c", "lowest_plasmon_eV": 13.03, "interband_onset_eV": null, "reflectance_percent": {"450 nm": 30, "550 nm": 38, "633 nm": 49, "650 nm": 51}, "permittivity_at_633_nm": {"ε1": -3.0, "ε2": 8.2}, "dip_in_reflectance": {"wavelength_nm": 460, "reflectance_percent": 30}, "interband_ε2": {"0.5 eV": 74, "0.75 eV": 28, "1 eV": 18, "1.25 eV": 11, "1.5 eV": 11, "2 eV": 7.8, "3 eV": 8.3, "5 eV": 10}, "plasmonic_quality_−ε1/ε2_at_633_nm": 0.37, "colour_CIELAB": {"L*": 69, "a*": 5, "b*": 11, "C*": 13}, "sunlight_absorbed_by_an_opaque_piece_percent": 42, "daylight_through_a_10_nm_film_percent": 49, "width_of_hyperbolic_range_eV": 0.0, "absorption_of_a_small_sphere_in_water_um2_per_um3": {"400 to 700 nm": 24, "700 to 1350 nm": 8.2}, "mean_interband_ε2_from_800_to_2500_nm": 23}, "structure": {"cell": {"a": 3.21, "c": 16.368}, "sites": [["Sc", "1a", 0, 0, 0], ["Sc", "2g", 0, 0, 0.2001], ["Sc", "2g", 0, 0, 0.4009], ["Ir", "1d", 0.5, 0.5, 0.5], ["Cu", "2h", 0.5, 0.5, 0.0984], ["Cu", "2h", 0.5, 0.5, 0.3001]], "relaxed_in": "r²SCAN", "starting_structure": "a calculated one from the Alexandria database"}, "ground_state": {"method": "r²SCAN", "program": "dft", "energy_above_hull_meV_per_atom": 20, "magnetic_order": "none"}, "notes_on_the_results": {"notes": ["The free electrons' plasma energy is 4.72 eV (4.9 across c and 4.3 along c). The plasmon is given for light polarised across c, where the crystal conducts best. That polarisation's ε₁ first rises through zero at 2.22 eV, but with an ε₂ of 7.0 that is too damped to count as a plasmon. The lowest zero that is sharp, or has little loss, is the plasmon at 13.03 eV.", "Up to 8 eV, the mean ε₂ of the transitions between bands has a local peak of 11 at 4.5 eV. For light polarised across c, the ε₂ of the transitions between bands is already over 1 at 0.3 eV, the lowest energy that is looked at, so no onset is given. A clear window, in which it stays under 1 just above the plasmon, is looked for only where the plasmon lies under 5 eV.", "Between 0.5 and 5 eV, a small sphere of it in water absorbs with its most prominent peak at 2.08 eV, where its cross-section for each volume is 28 μm² per μm³ and ε is −1.6 + 7.0i for the polarisation that absorbs most. By 5 eV that cross-section has risen further, to 47. The sphere's plasmon needs ε₁ near −3.5 and a small ε₂.", "From 2.23 eV to 2.45 eV, ε₁ is negative for one polarisation and positive for another, and that is the widest of several such stretches. But to count as hyperbolic it has to be larger in size than ε₂ in both, and no such range is 0.05 eV wide. Within that stretch it comes nearest at 2.37 eV, where ε is 0.94 + 7.2i across c and −0.97 + 7.2i along c."]}, "run_times": {"this_property": ["r²SCAN single point with independent-particle optics (10 atoms, 392 k-points, 159 bands, k·p interpolation between the k-points): 2.4 min on 4 vCPUs (AMD EPYC)."]}}